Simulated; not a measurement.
{"formula": "MgCo2Ge2", "space_group": "I4/mmm", "property": "relaxed structure and formation energy", "method": {"name": "r²SCAN", "program": "dft", "known_error": "On alloys and other crystals with few anions or none in our tests, it missed measured formation enthalpies by 0.05 eV per atom and volumes by 1.5% on average. Its competing phases and elements may have used any of our builds. Put on one zero, their energies agreed within 0.13 meV per atom in nine of ten, but about one magnetic run in fifty ended in another state."}, "notes": ["A learned potential took the relaxation's first steps, and DFT finished it. No distortion of lower symmetry was looked for, except any that an order of spins or orbitals brings, so the crystal may be unstable against one.", "The hull is built from a list of measured and predicted phases of these elements, in the same method. Most of those were relaxed by a learned potential and then loosely by DFT, which in a few left the potential's cell as it was.", "In our tests the cohesive energies of 22 transition metals missed by 0.4 eV per atom on average, and a compound carries its elements' errors in proportion.", "The states at the Fermi level are averaged over about 0.1 eV.", "The formation energy is relative to hcp Mg, ferromagnetic fcc Co (lower in r²SCAN than its usual form) and diamond Ge.", "Our list of phases has no other structure of this formula, so none was compared.", "r²SCAN puts the magnetic metals Cr, Fe and Co too low in energy beside many of their compounds, so one that has been made can seem unstable, most of all where that element is among its competing phases. In our tests, the formation energies of CoSb, Co₂P, Zr₂Co, HfCo₂, FeGe, FeSi and Cr₃Si lay about 0.1 to 0.2 eV per atom above measured ones, but those of Pt's alloys with Cr or Fe (CrPt₃, FePt, FePt₃ and Fe₃Pt) lay about as far below."], "structure": {"cell": {"a": 3.85, "c": 9.92}, "sites": [["Mg", "2a", 0, 0, 0], ["Co", "4d", 0, 0.5, 0.25], ["Ge", "4e", 0, 0, 0.3754]], "relaxed_in": "r²SCAN", "before_relaxation": {"source": "a calculated one from the Alexandria database", "space_group": "I4/mmm", "cell": {"a": 3.894, "c": 10.004}, "sites": [["Mg", "2a", 0, 0, 0], ["Co", "4d", 0, 0.5, 0.25], ["Ge", "4e", 0, 0, 0.3754]]}}, "values": {"formation_energy_eV_per_atom": -0.085, "energy_above_hull_meV_per_atom": 84, "cohesive_energy_eV_per_atom": 3.87, "band_gap_eV": 0.0, "states_at_fermi_level_per_eV_per_atom": 0.38, "unenhanced_sommerfeld_coefficient_mJ_per_K2_per_mol_of_atoms": 0.9, "density_g_per_cm3": 6.49, "volume_Å3_per_atom": 14.7, "magnetic_order": "none", "dimensions_of_bonding": 3, "is_polar": false, "nearest_neighbours_Å": {"Co–Ge": 2.29, "Mg–Ge": 2.99}, "neighbours": {"Mg": "8 Ge at 2.99 Å and 8 Co at 3.14 Å", "Co": "4 Ge at 2.29 Å, 4 Co at 2.72 Å and 4 Mg at 3.14 Å", "Ge": "4 Co at 2.29 Å, 1 Ge at 2.47 Å and 4 Mg at 2.99 Å"}, "shortest_distances_of_other_pairs_Å": {"Mg–Mg": 3.85}, "lowest_mixture_of_other_formulas": [{"formula": "MgCoGe", "space_group": "P4/nmm", "share_of_atoms": 0.6, "formation_energy_eV_per_atom": -0.212, "structure_is_from": "the Materials Project"}, {"formula": "CoGe", "space_group": "Pnma", "share_of_atoms": 0.4, "formation_energy_eV_per_atom": -0.104, "structure_is_by_analogy": true}], "energy_above_that_mixture_meV_per_atom": 84}, "notes_on_the_results": {"notes": ["The relaxed crystal is itself among the listed phases, one built by analogy with a form of CaCo₂Ge₂.", "No lower state came from starting with parallel or opposed spins."]}, "run_times": {"relaxation_and_ground_state": ["The learned potential PET-OMat, first guess at the structure, which DFT may not use (5 atoms): 8 s on 4 vCPUs (Intel Xeon).", "r²SCAN single point, 11 runs: from 5 s (5 atoms, 512 k-points, light settings) to 22 s (10 atoms, 256 k-points, spin-polarised, light settings) on 4 vCPUs (AMD EPYC), summing to 2.2 min.", "r²SCAN relaxation (5 atoms, 512 k-points, 6 steps): 9 s on 4 vCPUs (AMD EPYC).", "r²SCAN single point with band energies (5 atoms, 576 k-points, bands at 284 k-points): 13 s on 4 vCPUs (AMD EPYC).", "Together these used 11 vCPU-minutes."]}}